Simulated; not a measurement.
{"formula": "HfAu3", "space_group": "Pmmn", "property": "an error bar on a formation energy", "method": {"name": "BEEF-vdW's ensemble, starting from the crystal as relaxed in r²SCAN", "program": "VASP 6.6.1", "settings": {"compare": "elements"}, "run_in": "BEEF-vdW", "as_run": ["Energies in BEEF-vdW, by VASP. Each spread is one standard deviation over its ensemble of functionals, with the structures and densities held.", "The crystal was relaxed again in BEEF-vdW, and its volume grew by 4.4%."], "by_quantity": ["formation energy: BEEF-vdW, with its ensemble's spread"], "in_general": "The crystal, its elements and competing phases are relaxed in BEEF-vdW, which has an ensemble of variants (Wellendorff et al., 2012). All variants are GGAs with the same dispersion, so their spread misses shared errors. Of our 124 nonmagnetic compounds, 65% had a measured enthalpy within one spread. BEEF-vdW's formation enthalpies averaged 0.18 eV per atom too shallow for insulators, 0.12 for carbides, nitrides and borides, and about right for intermetallics. VASP gives the energies, their parts, forces and stresses, and ASE makes the ensemble's members from the parts. Our own scripts step the structures to their minima, take differences between phases, and work out the members' spread and shares."}, "notes": ["Energies in BEEF-vdW, by VASP. Each spread is one standard deviation over its ensemble of functionals, with the structures and densities held.", "It wasn't set against any competing phase."], "structure": {"origin_choice": 2, "cell": {"a": 4.825, "b": 6.06, "c": 4.915}, "sites": [["Hf", "2a", 0.25, 0.25, 0.1605], ["Au", "2b", 0.25, 0.75, 0.1558], ["Au", "4e", 0.25, 0.5021, 0.6633]], "relaxed_in": "r²SCAN", "starting_structure": "a calculated one from the Materials Project"}, "values": {"formation_energy_in_BEEF-vdW_in_eV_per_atom": -0.409, "spread_of_the_formation_energy_over_BEEF-vdW's_ensemble_in_eV_per_atom": 0.151}, "notes_on_the_results": {"notes": ["The crystal was relaxed again in BEEF-vdW, and its volume grew by 4.4%.", "Formation energy: −0.409 eV per atom, with a spread of 0.151, from hcp Hf (space group P6_3/mmc) and fcc Au (space group Fm-3m)."], "on_the_method": {"uncertainty_of_the_calculation": {"formation energy": "0.15 eV per atom"}}}, "run_times": {"this_calculation": ["VASP, BEEF-vdW single point, 2 runs (8 atoms): 28 s (36 k-points, light settings) and 1.9 min (300 k-points) on 16 vCPUs (Intel Xeon).", "The learned potential PET-OMat, finite-difference Hessian to precondition DFT's relaxation, 2 runs (8 atoms): 11 to 13 s each on 4 vCPUs (AMD EPYC).", "VASP, BEEF-vdW relaxation, 2 runs (8 atoms): 6.3 min (300 k-points, 3 steps) and 8.6 min (150 k-points, 5 steps) on 16 vCPUs.", "VASP, BEEF-vdW single point with its error ensemble, 3 runs: from 13 s (1 atom, 18×18×18 k-mesh) to 90 s (8 atoms, 300 k-points) on 16 vCPUs, summing to 3.0 min.", "Together these used 5.4 vCPU-hours."]}}